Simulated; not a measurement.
{"formula": "Nb4SnC2Se", "space_group": "P-6m2", "property": "optical response and colour of a metal", "method": {"name": "r²SCAN", "program": "dft", "known_error": "In our tests on 21 metals, its reflectance near 633 nm missed the measured one by 4 percentage points in the median, but by 19 to 28 in copper, TiN and AuAl₂, and in an earlier test by 38 in VN."}, "notes": ["The spectrum is that of independent particles, without local fields or spin–orbit coupling. The free electrons' damping isn't calculated, but taken as 0.1 eV. The transitions between bands are smeared by 0.1 eV, and their lifetimes, which would smooth peaks and dips, are left out.", "A reflectance is a flat surface's at normal incidence, and the colour is that of its mirror reflection in daylight. They and ε are means over polarisations. The film is free-standing and has that mean ε, and the sunlight is AM1.5G. The sphere is far smaller than the wavelength, and a value for a range is a mean over photon energy. The dip is the lowest clear local minimum from 390 to 750 nm, and its place is only rough.", "The lowest plasmon is taken as the first energy at which ε₁ rises through zero with an ε₂ under 2, or under 5 if that zero is sharp. The strongest peak of energy loss can lie far higher. Over 8 eV ε₁ often grazes zero, so the plasmon can be many eV wide, and another zero could have counted. Its energy hasn't been tested against measurement."], "values": {"unscreened_plasma_energy_of_free_electrons_eV": 4.79, "least_unscreened_plasma_energy_over_polarisations_eV": 3.4, "polarisation_of_plasmon_and_onset": "across c", "lowest_plasmon_eV": 20.72, "interband_onset_eV": null, "reflectance_percent": {"450 nm": 44, "550 nm": 55, "633 nm": 58, "650 nm": 60}, "permittivity_at_633_nm": {"ε1": -4.7, "ε2": 18}, "dip_in_reflectance": {"wavelength_nm": 420, "reflectance_percent": 39}, "interband_ε2": {"0.5 eV": 51, "0.75 eV": 42, "1 eV": 48, "1.25 eV": 34, "1.5 eV": 31, "2 eV": 18, "3 eV": 11, "5 eV": 11}, "plasmonic_quality_−ε1/ε2_at_633_nm": 0.26, "colour_CIELAB": {"L*": 78, "a*": 0, "b*": 10, "C*": 10}, "sunlight_absorbed_by_an_opaque_piece_percent": 40, "daylight_through_a_10_nm_film_percent": 27, "width_of_hyperbolic_range_eV": 0.0, "absorption_of_a_small_sphere_in_water_um2_per_um3": {"400 to 700 nm": 18, "700 to 1350 nm": 4.3}, "mean_interband_ε2_from_800_to_2500_nm": 40}, "structure": {"cell": {"a": 3.324, "c": 12.849}, "sites": [["Nb", "2g", 0, 0, 0.3499], ["Nb", "2h", "1/3", "2/3", 0.1795], ["Sn", "1a", 0, 0, 0], ["C", "2i", "2/3", "1/3", 0.264], ["Se", "1d", "1/3", "2/3", 0.5]], "relaxed_in": "r²SCAN", "starting_structure": "a calculated one from the Open Quantum Materials Database"}, "ground_state": {"method": "r²SCAN", "program": "dft", "energy_above_hull_meV_per_atom": 32, "magnetic_order": "none"}, "notes_on_the_results": {"notes": ["The free electrons' plasma energy is 4.79 eV (5.3 across c and 3.4 along c). The plasmon is given for light polarised across c, where the crystal conducts best. That polarisation's ε₁ first rises through zero at 2.48 eV, but with an ε₂ of 11 that is too damped to count as a plasmon. The lowest zero that is sharp, or has little loss, is the plasmon at 20.72 eV.", "Up to 8 eV, the mean ε₂ of the transitions between bands has a local peak of 14 at 3.3 eV. For light polarised across c, the ε₂ of the transitions between bands is already over 1 at 0.3 eV, the lowest energy that is looked at, so no onset is given. A clear window, in which it stays under 1 just above the plasmon, is looked for only where the plasmon lies under 5 eV.", "At 633 nm, depending on the polarisation, it reflects 56% across c and 61% along c, a contrast of 4 points by the unrounded values.", "Between 0.5 and 5 eV, a small sphere of it in water absorbs with its most prominent peak at 2.80 eV, where its cross-section for each volume is 24 μm² per μm³ and ε is 1.6 + 10i for the polarisation that absorbs most. By 5 eV that cross-section has risen further, to 40. The sphere's plasmon needs ε₁ near −3.5 and a small ε₂.", "From 3.31 eV to 3.83 eV, ε₁ is negative for one polarisation and positive for another, and that is the widest of several such stretches. But to count as hyperbolic it has to be larger in size than ε₂ in both, and no such range is 0.05 eV wide. Within that stretch it comes nearest at 3.64 eV, where ε is 3.9 + 13i across c and −1.2 + 12i along c."]}, "run_times": {"this_property": ["r²SCAN single point with independent-particle optics (8 atoms, 676 k-points, 104 bands, k·p interpolation between the k-points): 80 s on 4 vCPUs (AMD EPYC)."]}}